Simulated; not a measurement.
{"formula": "Mg5Ag4Zn", "space_group": "P4/mmm", "property": "orbital make-up of the electronic states", "method": {"name": "r²SCAN, with Löwdin's projections of the states", "program": "our DFT code", "known_error": "In our tests on 61 crystals, our DFT code and VASP agreed within 0.05 eV on a centre and 1 point on a share nine times in ten, but another choice of orbitals often changes a share by 10 to 60% of itself, and typically moves a centre by 0.1 eV, or by 0.3 for an early metal's d and 0.7 for a metal's p."}, "notes": ["Our DFT code projects the states on free atoms' orbitals, made orthogonal by Löwdin's method, and our own script averages over energy, so counts and shares are approximate.", "A shell's centre is the mean energy of the middle 80% of its filled states, over all its element's atoms, and its marks are the means around their 10% and 90% points. Its count includes its share of the bonds, so a formally empty shell has one too.", "In our tests against measurement (in arXiv:1505.05245 and arXiv:2007.11150), r²SCAN put the d states of Zn and Cd 1.6 to 3.2 eV too high.", "Energies are from the Fermi level, and states are counted down to −12 eV, or −17 for Zn 3d. A shell may have gaps between its marks, so its centre is a mean and needn't be a level. Weight in a distant band can pull a mark far out, and the centre too.", "Densities of states are of both spins, and are converged to about 5%, except beside narrow peaks and in dips. Those at the Fermi level are averaged over about 0.1 eV, so beside a steep edge they take in its tail."], "caution": "Some of these results are doubtful; see the notes after them.", "structure": {"cell": {"a": 3.292, "c": 16.501}, "sites": [["Mg", "1a", 0, 0, 0], ["Mg", "2g", 0, 0, 0.2012], ["Mg", "2g", 0, 0, 0.4017], ["Ag", "2h", 0.5, 0.5, 0.1011], ["Ag", "2h", 0.5, 0.5, 0.3022], ["Zn", "1d", 0.5, 0.5, 0.5]], "relaxed_in": "r²SCAN", "starting_structure": "a calculated one from the Alexandria database"}, "values": {"filled_shells": {"Ag 4d": {"electrons_per_atom": 9.9, "centre_eV": -5.41, "lower_mark_eV": -6.1, "upper_mark_eV": -4.7}, "Zn 3d": {"electrons_per_atom": 10.0, "centre_eV": -7.71, "lower_mark_eV": -7.8, "upper_mark_eV": -7.6}}, "states_at_the_fermi_level_per_eV_per_atom": 0.26, "mean_states_per_eV_per_atom_in_ranges_from_the_fermi_level": {"−1.5 to 0 eV": 0.3, "−0.3 to 0 eV": 0.27, "0 to 0.3 eV": 0.25, "0 to 1.5 eV": 0.26}, "shares_at_the_fermi_level_percent": {"Ag 4d": 4, "the rest": 96}, "states_at_the_fermi_level_per_eV_per_atom_of_its_element": {"Ag 4d": 0.024, "Zn 3d": 0.004}}, "ground_state": {"method": "r²SCAN", "program": "our DFT code", "energy_above_hull_meV_per_atom": 12, "magnetic_order": "none"}, "notes_on_the_results": {"notes": ["Within 1.5 eV of the Fermi level the density of states, per eV and atom and averaged over about 0.1 eV, is highest (0.32) at −0.80 eV. Within 1.5 eV of the Fermi level it is lowest (0.24) at +1.15 eV.", "The rest of the states lies in shells that aren't named, such as most elements' outer s, or in no orbital, as between the atoms. At the Fermi level it is so large that the named shells are a poor description. Most metals' empty p shells aren't projected on, so their neighbours' counts and shares take in part of that weight."]}, "run_times": {"this_property": ["Our DFT code, r²SCAN single point with density of states (10 atoms, 363 k-points, 1,600-point k-mesh for the density of states): 15 s on 16 vCPUs (AMD EPYC)."]}}